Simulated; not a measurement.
{"formula": "K3Co2H9", "space_group": "P6_3/mmc", "property": "electric field gradients and quadrupole couplings", "method": {"name": "r²SCAN", "program": "dft", "known_error": "In our tests on 74 crystals, 83 quadrupole couplings of various elements lay typically 10% from the measured ones, and within 25% four times in five, though small ones can be far off."}, "notes": ["The gradients are for atoms at rest. Vzz is the tensor's principal value of largest size. A coupling is the size of eQVzz/h, for the isotope's tabulated quadrupole moment Q (Stone, IAEA, INDC(NDS)-0833, 2021). A site's number counts its element's sites in the structure's order.", "Our tests had no ²H.", "The remaining notes are on the crystal's structure and ground state.", "The gap in r²SCAN is typically 20 to 30% too narrow, by our tests."], "structure": {"cell": {"a": 5.561, "c": 13.65}, "sites": [["K", "2b", 0, 0, 0.25], ["K", "4f", "1/3", "2/3", 0.0829], ["Co", "4f", "1/3", "2/3", 0.669], ["H", "6h", 0.5354, 0.0708, 0.25], ["H", "12k", 0.2116, 0.4232, 0.6009]], "relaxed_in": "r²SCAN", "starting_structure": "a calculated one from the Alexandria database"}, "values": {"sites": {"K1": {"Vzz_1e21_V_per_m2": 2.4, "asymmetry": 0.0, "isotope": "39K", "quadrupole_coupling_size_MHz": 3.49, "highest_NQR_line_MHz": 1.75}, "K2": {"Vzz_1e21_V_per_m2": 0.052, "asymmetry": 0.0, "isotope": "39K", "quadrupole_coupling_size_MHz": 0.076, "highest_NQR_line_MHz": 0.038}, "Co": {"Vzz_1e21_V_per_m2": 0.137, "asymmetry": 0.0, "Vzz_axis": "along c", "isotope": "59Co", "quadrupole_coupling_size_MHz": 1.4, "highest_NQR_line_MHz": 0.299}, "H1": {"Vzz_1e21_V_per_m2": -0.62, "asymmetry": 0.38, "isotope": "2H", "quadrupole_coupling_size_MHz": 0.043, "highest_NQR_line_MHz": 0.036}, "H2": {"Vzz_1e21_V_per_m2": 1.2, "asymmetry": 0.01, "isotope": "2H", "quadrupole_coupling_size_MHz": 0.083, "highest_NQR_line_MHz": 0.063}}}, "ground_state": {"method": "r²SCAN", "program": "dft", "energy_above_hull_meV_per_atom": 0, "magnetic_order": "none"}, "notes_on_the_results": {"notes": ["By Löwdin's projections, Co's d orbitals hold 7.91 electrons, and dxy + dx²−y² − (dxz + dyz)/2 − dz² is +0.25, with z along the axis of Vzz. These counts move charge from anions to cations, so they compare only between sites with like neighbours, and to about 0.03 electron. A positive imbalance makes Vzz more positive, but uneven p orbitals, which aren't counted, often outweigh it."]}, "run_times": {"this_property": ["r²SCAN single point with electric field gradients (28 atoms, 147 k-points): 16 s on 4 vCPUs (Intel Xeon).", "r²SCAN single point (28 atoms, 147 k-points): 15 s on 4 vCPUs (AMD EPYC).", "Together these used 2.1 vCPU-minutes."]}}